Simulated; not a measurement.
{"formula": "CaFeRuGe2", "space_group": "I-4m2", "property": "Mössbauer parameters", "of": {"nucleus": "99Ru"}, "method": {"name": "r²SCAN", "program": "dft", "known_error": "In our tests its isomer shifts missed 11 measured ones by 0.06 mm/s on average, of a range of 1.9."}, "notes": ["The parameters are for atoms at rest. Velocities are for the γ ray of 89.4 keV. The coupling is eQVzz, for the excited level's tabulated quadrupole moment Q of +231 mb (Stone, IAEA, INDC(NDS)-0833, 2021).", "The hyperfine field rests on the calculated magnetic order, leaves out its orbital and dipolar parts, which can be as large, and isn't given as a value. In our tests on two oxides, with parallel spins, it was 0.9 and 2.9 times the measured one.", "The isomer shift is against Ru metal, from the density at the nucleus by a straight line that is fitted to the measured shifts of 11 sites. Four of those are complex ions, which we calculated in salts of our own choice. We haven't compared this nucleus's calculated couplings with measured ones.", "The gradients are those of the magnetic state, whose order, uneven filling of the orbitals or slight distortion can give a site a gradient or an asymmetry that the structure's symmetry forbids.", "The remaining notes are on the crystal's structure and ground state.", "r²SCAN puts the magnetic metals Cr, Fe and Co too low in energy beside many of their compounds, so one that has been made can seem unstable, most of all where that element is among its competing phases.", "r²SCAN can give a metal moments that are too large, or that the real one lacks, and can choose the wrong order."], "values": {"sites": {"Ru": {"isomer_shift_mm_per_s": -0.42, "quadrupole_coupling_mm_per_s": 0.0, "Vzz_1e21_V_per_m2": 0.025, "asymmetry": 0, "Vzz_axis": "along c", "contact_hyperfine_field_T": null}}}, "structure": {"cell": {"a": 3.988, "c": 10.941}, "sites": [["Ca", "2a", 0, 0, 0], ["Fe", "2c", 0, 0.5, 0.25], ["Ru", "2d", 0, 0.5, 0.75], ["Ge", "4e", 0, 0, 0.3799]], "relaxed_in": "r²SCAN", "starting_structure": "a calculated one from the Alexandria database"}, "ground_state": {"method": "r²SCAN", "program": "dft", "energy_above_hull_meV_per_atom": 19, "magnetic_order": "ferromagnetic"}, "notes_on_the_results": {"notes": ["At Ru the calculation gives a contact hyperfine field of −15.2 T, counted as positive along the crystal's net spin moment.", "By Löwdin's projections, Ru's d orbitals hold 7.51 electrons, and dxy + dx²−y² − (dxz + dyz)/2 − dz² is −0.04, with z along the axis of Vzz. These counts move charge from anions to cations, so they compare only between sites with like neighbours, and to about 0.03 electron. A positive imbalance makes Vzz more positive, but uneven p orbitals, which aren't counted, often outweigh it."]}, "run_times": {"this_property": ["r²SCAN single point with electric field gradients (5 atoms, 4,608 k-points, spin-polarised): 55 s on 16 vCPUs (AMD EPYC).", "r²SCAN single point with electric field gradients (5 atoms, 2,048 k-points, spin-polarised): 1.9 min on 4 vCPUs (AMD EPYC).", "r²SCAN single point (5 atoms, 2,304 k-points, spin-polarised): 2.2 min on 4 vCPUs (AMD EPYC).", "Together these used 31 vCPU-minutes."]}}